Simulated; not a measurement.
{"formula": "WSi2O6", "space_group": "C2/c", "property": "a calculation that gave no result", "of": {"calculation": "magnetocrystalline anisotropy", "settings": {"functional": "r2SCAN", "self-consistent": false}}, "method": {"name": "magnetocrystalline anisotropy, for the crystal as relaxed in r²SCAN+U (U = 3 eV on W)", "program": "dft"}, "notes": ["The remaining notes are on the crystal's structure and ground state.", "The gap in r²SCAN+U may be too narrow, but a U on Mo or W can also open a gap in a crystal that is really a metal.", "The magnetic orders were compared without spin–orbit coupling, which is strong on W, and can change which is lowest.", "r²SCAN+U can choose the wrong magnetic order, or give one to a crystal that really has none."], "caution": "The crystal's structure or ground state is in some doubt; see the notes after the results.", "structure": {"cell": {"a": 9.724, "b": 9.093, "c": 5.373, "beta": 110.65}, "sites": [["W", "4e", 0, 0.1061, 0.25], ["Si", "8f", 0.1933, 0.4187, 0.2457], ["O", "8f", 0.1237, 0.0641, 0.6352], ["O", "8f", 0.1397, 0.2516, 0.2082], ["O", "8f", 0.1387, 0.4977, 0.4636]], "relaxed_in": "r²SCAN+U (U = 3 eV on W)", "starting_structure": "a calculated one from the Alexandria database"}, "ground_state": {"method": "r²SCAN+U", "program": "dft", "energy_above_hull_meV_per_atom": 84, "magnetic_order": "ferromagnetic", "kind_of_order_is_decided_in_this_method": false}, "notes_on_the_results": {"notes": ["The anisotropy is not settled, since second variation couldn't be solved, and self-consistent runs alone aren't made for an order of so low a symmetry. The finest k-mesh has 75 points, with a smearing of 0.05 eV.", "The remaining notes are on the crystal's structure and ground state.", "Started from a learned potential's guess instead, DFT relaxes the crystal into another form, with space group C2/c and 11.99 Å³ per atom, which is 10 meV per atom lower.", "One compound that might be among its lowest competing phases, W₈O₂₁ (from the Materials Project, space group Pbam, with 116 atoms in its primitive cell), went uncalculated, so the energy above the hull may be too low.", "Another structure of this formula, one from the Materials Project in space group C2/c too, with much the same sites but 3% smaller in volume, lies 10 meV per atom below the crystal.", "The magnetic order is undecided, since the lowest states are too close to rank with confidence.", "The gap depends on the order: in r²SCAN+U and on the same k-points, another state, with opposed spins and no net moment, has a gap that is 0.06 eV wider.", "A U works against bonds between atoms of Mo or W, and favours moments in their place: in our tests with r²SCAN, it removed the pairs of MoO₂'s measured structure, and took the real La₂Mo₂O₇ from 9 to 67 meV per atom above the hull. Here such atoms have moments and lie near enough to bond, so those moments, the structure and any gap may be false, and the crystal may seem more stable than it is."]}, "run_times": {"this_calculation": ["r²SCAN single point with force-theorem magnetic anisotropy, stopped by an error (18 atoms, 45 k-points, spin-polarised): 21 s on 16 vCPUs (AMD EPYC).", "r²SCAN single point (18 atoms, 45 k-points, spin-polarised): 18 s on 4 vCPUs (AMD EPYC).", "r²SCAN single point (18 atoms, 75 k-points, spin-polarised): 9 s on 16 vCPUs (AMD EPYC).", "pymatgen, Ewald sums of magnetic dipoles: 1 s on 4 vCPUs (Intel Xeon).", "Together these used 9.3 vCPU-minutes."]}}